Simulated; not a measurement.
{"formula": "Ge2S3Br2", "space_group": "P-1", "property": "refractive index and optical absorption", "method": {"name": "r²SCAN+rVV10 by independent particles, moved to HSE06's gap, without excitons, local fields, phonons or spin–orbit coupling", "program": "dft", "known_error": "In our tests on three crystals of molecules or rare-gas atoms the refractive index was 6 to 9% too high, partly because their relaxed cells are denser than the measured ones."}, "notes": ["The onsets rest on HSE06's gap, which is too narrow in such crystals, and leave out excitons, which lower a real edge and so take back much of that error, or reverse it. In our two tests, that gap lay 0.3 and 0.4 eV above the measured edge of absorption.", "The remaining notes are on the crystal's structure and ground state.", "In a crystal of molecules, the gap in r²SCAN+rVV10 was typically 35 to 45% narrower than by G₀W₀ in our tests."], "values": {"refractive_index_at_long_wavelengths": 2.11, "electronic_permittivity": 4.45, "refractive_index_at_589_nm": 2.18, "refractive_index_at_589_nm_by_polarisation": {"at 8° from a": 2.18, "at 35° from c": 2.19, "at 24° from b": 2.19}, "birefringence_at_long_wavelengths": 0.013, "birefringence_at_589_nm": 0.015, "abbe_number": 20, "onset_of_direct_absorption_at_1_per_μm_eV": 3.79, "onset_above_band_gap_eV": 0.19, "onset_of_direct_absorption_at_10_per_μm_eV": 4.48, "direct_absorption_at_589_nm_per_μm": 0, "efficiency_of_an_ideal_solar_cell_0.5_μm_thick_by_direct_absorption_percent": 0.3}, "structure": {"cell": {"a": 8.632, "b": 9.919, "c": 10.024, "alpha": 86.18, "beta": 64.34, "gamma": 90.13}, "sites": [["Ge", "2i", 0.1511, 0.3055, 0.1535], ["Ge", "2i", 0.1298, 0.7761, 0.4852], ["Ge", "2i", 0.2006, 0.5047, 0.6764], ["Ge", "2i", 0.2482, 0.824, 0.7629], ["S", "2i", 0.02, 0.1698, 0.0631], ["S", "2i", 0.0728, 0.5184, 0.1573], ["S", "2i", 0.1502, 0.2231, 0.3657], ["S", "2i", 0.234, 0.5707, 0.449], ["S", "2i", 0.2856, 0.9194, 0.5438], ["S", "2i", 0.3627, 0.6226, 0.7533], ["Br", "2i", 0.1583, 0.8596, 0.257], ["Br", "2i", 0.301, 0.2907, 0.6597], ["Br", "2i", 0.4013, 0.9646, 0.8381], ["Br", "2i", 0.4336, 0.3131, -0.016]], "relaxed_in": "r²SCAN+rVV10", "starting_structure": "a calculated one from the Materials Project"}, "ground_state": {"method": "r²SCAN+rVV10", "program": "dft", "energy_above_hull_meV_per_atom": 0, "magnetic_order": "none"}, "notes_on_the_results": {"notes": ["Every transition is moved up by 0.80 eV, which makes the least direct gap 3.67 eV, as in HSE06. The band gap in HSE06 is 3.60 eV, and without phonons nothing is absorbed between the two.", "The transition across r²SCAN+rVV10's least direct gap, at Γ, is forbidden or nearly so: its Kane energy 2|p|²/m is under 0.01 eV. The first transition at that point whose mean Kane energy is 1 eV or more lies 0.25 eV higher.", "The polarisations' onsets lie close together: their spread, from where one reaches 1 per μm to where all do, is 0.07 eV.", "Up to 11 eV, the mean ε₂, smoothed by 0.1 eV, has peaks of 9.3 at 7.5 eV and 5.2 at 9.1 eV.", "The remaining notes are on the crystal's structure and ground state.", "An estimate puts this formula's other structure higher. It rests on a stored DFT result in the DFT code's r²SCAN+D4, shifted by a fit to the scale of the DFT code's r²SCAN+rVV10. Only the shift depends on a structure that a learned potential relaxed."]}, "run_times": {"this_property": ["HSE06 single point with band energies (28 atoms, 12 k-points, bands at 7 k-points): 70 s on 32 vCPUs (Intel Xeon).", "r²SCAN+rVV10 single point with independent-particle optics (28 atoms, 24 k-points, 257 bands, k·p interpolation between the k-points): 78 s on 16 vCPUs (Intel Xeon).", "r²SCAN+rVV10 single point with independent-particle optics (28 atoms, 24 k-points, 1 k-point for the optics, 59 empty bands): 41 s on 16 vCPUs (Intel Xeon).", "Together these used 69 vCPU-minutes."]}}